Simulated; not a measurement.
{"formula": "SbP2", "space_group": "C2/m", "property": "optical response and colour of a metal", "method": {"name": "r²SCAN+rVV10", "program": "dft", "known_error": "In our tests on 21 metals, its reflectance near 633 nm missed the measured one by 4 percentage points in the median, but by 19 to 28 in copper, TiN and AuAl₂, and in an earlier test by 38 in VN."}, "notes": ["The spectrum is that of independent particles, without local fields or spin–orbit coupling. The free electrons' damping isn't calculated, but taken as 0.1 eV. The transitions between bands are smeared by 0.1 eV, and their lifetimes, which would smooth peaks and dips, are left out.", "A reflectance is a flat surface's at normal incidence, and the colour is that of its mirror reflection in daylight. They and ε are means over polarisations. The film is free-standing and has that mean ε, and the sunlight is AM1.5G. The sphere is far smaller than the wavelength, and a value for a range is a mean over photon energy. The dip is the lowest clear local minimum from 390 to 750 nm, and its place is only rough.", "The lowest plasmon is taken as the first energy at which ε₁ rises through zero with an ε₂ under 2, or under 5 if that zero is sharp. The strongest peak of energy loss can lie far higher. Over 8 eV ε₁ often grazes zero, so the plasmon can be many eV wide, and another zero could have counted. Its energy hasn't been tested against measurement."], "caution": "Some of these results are doubtful; see the notes after them.", "structure": {"cell": {"a": 11.776, "b": 3.213, "c": 8.485, "beta": 112.56}, "sites": [["Sb", "4i", 0.073, 0, 0.1794], ["P", "4i", 0.1273, 0, 0.7612], ["P", "4i", 0.3982, 0, 0.4261]], "relaxed_in": "r²SCAN+rVV10", "starting_structure": "a calculated one from the Alexandria database"}, "values": {"unscreened_plasma_energy_of_free_electrons_eV": 3.65, "least_unscreened_plasma_energy_over_polarisations_eV": 0.37, "polarisation_of_plasmon_and_onset": "in the direction in which the crystal conducts best", "lowest_plasmon_eV": 17.06, "interband_onset_eV": null, "reflectance_percent": {"450 nm": 36, "550 nm": 35, "633 nm": 37, "650 nm": 38}, "permittivity_at_633_nm": {"ε1": 11, "ε2": 9.9}, "dip_in_reflectance": {"wavelength_nm": 520, "reflectance_percent": 34}, "interband_ε2": {"0.5 eV": 3.0, "0.75 eV": 8.2, "1 eV": 9.3, "1.25 eV": 6.7, "1.5 eV": 5.4, "2 eV": 10, "3 eV": 9.6, "5 eV": 14}, "colour_CIELAB": {"L*": 66, "a*": 3, "b*": -1, "C*": 4}, "sunlight_absorbed_by_an_opaque_piece_percent": 56, "daylight_through_a_10_nm_film_percent": 39, "width_of_hyperbolic_range_eV": 1.2, "absorption_of_a_small_sphere_in_water_um2_per_um3": {"400 to 700 nm": 12, "700 to 1350 nm": 6.4}, "mean_interband_ε2_from_800_to_2500_nm": 7.0}, "ground_state": {"method": "r²SCAN+rVV10", "program": "dft", "energy_above_hull_meV_per_atom": 53, "magnetic_order": "none"}, "notes_on_the_results": {"notes": ["The free electrons' plasma energy is 3.65 eV (6.3 along b, 0.5 nearly perpendicular to the ab plane and 0.4 at 8° from a). The plasmon is given for light polarised in the direction in which the crystal conducts best. That polarisation's ε₁ first rises through zero at 1.92 eV, but with an ε₂ of 5.3 that is too damped to count as a plasmon. The lowest zero that is sharp, or has little loss, is the plasmon at 17.06 eV.", "Up to 8 eV, the mean ε₂ of the transitions between bands has local peaks of 9.6 at 0.9 eV, 11 at 2.1 eV and 14 at 4.3 eV. For light polarised in the direction in which the crystal conducts best, the ε₂ of the transitions between bands is already over 1 at 0.3 eV, the lowest energy that is looked at, so no onset is given. A clear window, in which it stays under 1 just above the plasmon, is looked for only where the plasmon lies under 5 eV.", "At 633 nm, by axis, ε is 0.55 + 5.3i along b, 11 + 7.6i at 12° from a and 21 + 17i at 34° from c. Depending on the polarisation, the reflectance runs from 30 to 48%, a contrast of 18 points.", "Between 0.5 and 5 eV, a small sphere of it in water absorbs with its most prominent peak at 1.80 eV, where its cross-section for each volume is 13 μm² per μm³ and ε is −2.1 + 5.6i for the polarisation that absorbs most. By 5 eV that cross-section has risen further, to 39. The sphere's plasmon needs ε₁ near −3.5 and a small ε₂.", "From 0.3 eV, the lowest energy that is looked at, to 1.50 eV the crystal is hyperbolic: ε₁ is negative for one polarisation and positive for another, and in both larger in size than ε₂. The loss matters least at 0.52 eV, where ε is −124 + 33i along b and 24 + 2.1i at 22° from a. Its upper end is set by the negative ε₁, and just beyond it ε is −5.8 + 6.0i along b.", "Local fields would change ε most for light polarised perpendicular to its layers. Its free electrons move almost only along one direction. Such a metal often opens a gap by a Peierls distortion, which needs a larger cell or less symmetry than the relaxation allows."]}, "run_times": {"this_property": ["r²SCAN+rVV10 single point with independent-particle optics (6 atoms, 400 k-points, 68 bands, k·p interpolation between the k-points): 75 s on 4 vCPUs (AMD EPYC)."]}}